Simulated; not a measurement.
{"series": "Added H atoms in amorphous In–Ga oxide (In:Ga = 3:1)", "what_changes": "the site", "about": "These values are gathered from the members' own records, and the series may have further members that aren't given here. A pair of members is compared in the methods that have both. The methods disagree on it if two put it in opposite orders, each by more than any stated margin, and it's otherwise too close to tell if one is within that margin. Signs are counted likewise. A percentage is null where the mean size is within the margin. Agreement between methods doesn't show that they're right.", "quantities": [{"quantity": "the level (+1/−1) from the conduction edge, in eV", "methods_and_checks": ["Plane-wave PAW DFT, in periodic amorphous cells of about 72 metal atoms that a learned potential quenched and r²SCAN relaxed. r²SCAN found the structures, and the hybrids are single points there. DD-PBE0 has 1/ε∞ of exact exchange, and HISS is a double range-separated hybrid. \"HSE06, relaxed\" is no single point, but has each structure converged again in HSE06. At each charge DFT relaxed starting structures about the site, and for a full shell that stayed there a learned potential proposed more. The lowest form at the site was taken, which needn't be the lowest in the cell. Where hops were searched, it then settled, step by step, into any lower minimum that it reaches with its electrons kept, either over less than 0.2 eV or, if that minimum is no hop away, by a way no higher than its lowest hop. Values are for the settled form unless they say otherwise. H was searched throughout one sphere, of radius 3.5 Å about an O, so its forms lie at different places. At +1 it's a hydroxyl. At −1 it was searched as H⁻ on metal, and separately as a hydroxyl beside two electrons that metals trap within 4.2 Å of the H, and a level takes the lower of those in each method unless it says otherwise. That second search mostly began by drawing two metals together as the O between them made way. It had no learned potential, hops or settling, so how fast its form arises is unknown, and charge 0 wasn't started from it. A formation energy has the Fermi level at the conduction edge, counts O from ½O₂ and H from ½H₂ at rest, and has Kumagai and Oba's correction for a charge's images. A level (q/q′) is the Fermi level at which those charges tie. Levels are counted from the same method's conduction edge in the perfect cell, with its atoms at rest, so a negative one is in the gap and a positive one in the band. A site that has no such form, as one that traps nothing, has no value. From each method's conduction edge, 29 levels lay on average 0.57 eV higher in r²SCAN than in the RPA with G₀W₀'s edge, and 0.40 higher in HSE06 (19 and 14% of G₀W₀'s gap). DD-PBE0's and HISS's differed from the RPA's by 2 and 5% of it (root mean squares), though their gaps are 17% wider. In a larger sample r²SCAN's offset from the RPA was about 60% greater in Ga₂O₃ than in In-rich films, and HSE06's 35% (from seven and eight levels), so both probably understate a fall in levels with Ga. Shallow forms may ionise in a larger cell, and are commonest in films with little Ga. We found no measured thermodynamic level or formation energy of this defect in an amorphous film, so those and their trends with composition are unchecked. r²SCAN and HSE06 make H a shallow donor in crystalline ZnO, In₂O₃ and β-Ga₂O₃, as H or muonium is observed to be, while DD-PBE0 and HISS put its (+1/−1) level 0.3 eV under β-Ga₂O₃'s conduction edge. In dense amorphous InGaZnO₄ each method makes the lowest H⁺ stabler than the lowest H⁻ up to the conduction edge, in all eight cells, and in HSE06 no neutral atom was stable at any of 58 sites, as measured carriers and muons imply. A hydroxyl beside two trapped electrons, which was searched after that check, is stabler than the cell's lowest H⁺ at the edge in one of them in DD-PBE0 and HISS, and in none in r²SCAN or HSE06. With no bar set, H⁻'s filled level there (at the 50 or so sites where it stood out from the valence band) was on average 27% shallower in HSE06 than a measured state that grows with H but may be OH's, and 3 to 6% deeper in HISS and DD-PBE0. Five of hydrogen's harmonic wavenumbers in crystalline ZnO and In₂O₃ were 5.3% from measured ones in r²SCAN (root mean square, with the stretches' anharmonicity taken out), which just misses our bar of 5%. HSE06's gap of amorphous InGaZnO₄ is 21% under measured ones, and DD-PBE0's and HISS's are 8 to 9% over."], "members": [{"member": "cell 1, site 102", "note": "Its trapped form is shallow in r²SCAN.", "r²SCAN": 0.99, "HSE06": 0.81, "DD-PBE0": 0.5, "HISS": 0.33, "HSE06, relaxed": 0.75}, {"member": "cell 1, site 148", "note": "Its trapped form is shallow in r²SCAN.", "r²SCAN": 1.16, "HSE06": 1.06, "DD-PBE0": 0.76, "HISS": 0.88, "HSE06, relaxed": 1.0}, {"member": "cell 1, site 87", "note": "Its defect led to a lower form of the cell.", "r²SCAN": 1.07, "HSE06": 0.82, "DD-PBE0": 0.49, "HISS": 0.38, "HSE06, relaxed": 0.79}, {"member": "cell 1, site 98", "note": "Its trapped form is shallow in r²SCAN.", "r²SCAN": 1.4, "HSE06": 1.22, "DD-PBE0": 0.9, "HISS": 0.93, "HSE06, relaxed": 1.16}, {"member": "cell 2, site 136", "r²SCAN": 1.19, "HSE06": 1.0, "DD-PBE0": 0.67, "HISS": 0.54, "HSE06, relaxed": 0.96}, {"member": "cell 2, site 144", "note": "Its trapped form is shallow in r²SCAN.", "r²SCAN": 1.37, "HSE06": 1.09, "DD-PBE0": 0.77, "HISS": 0.62, "HSE06, relaxed": 1.02}, {"member": "cell 2, site 74", "note": "Its trapped form is shallow in r²SCAN.", "r²SCAN": 0.97, "HSE06": 0.83, "DD-PBE0": 0.51, "HISS": 0.57}, {"member": "cell 2, site 76", "r²SCAN": 1.03, "DD-PBE0": 0.52, "HISS": 0.47}, {"member": "cell 3, site 103", "note": "Its trapped form is shallow in r²SCAN.", "r²SCAN": 1.08, "HSE06": 0.97, "DD-PBE0": 0.66, "HISS": 0.73, "HSE06, relaxed": 0.92}, {"member": "cell 3, site 130", "r²SCAN": 1.41, "HSE06": 1.24, "DD-PBE0": 0.92, "HISS": 0.82, "HSE06, relaxed": 1.21}, {"member": "cell 3, site 142", "r²SCAN": 1.29, "HSE06": 1.13, "DD-PBE0": 0.81, "HISS": 0.71, "HSE06, relaxed": 1.09}, {"member": "cell 3, site 144", "note": "Its trapped form is shallow in r²SCAN.", "r²SCAN": 0.88, "HSE06": 0.77, "DD-PBE0": 0.45, "HISS": 0.51, "HSE06, relaxed": 0.72}, {"member": "cell 4, site 122", "note": "Its trapped form is shallow in r²SCAN.", "r²SCAN": 1.16, "HSE06": 1.0, "DD-PBE0": 0.69, "HISS": 0.7, "HSE06, relaxed": 0.92}, {"member": "cell 4, site 145", "note": "Its trapped form is shallow in r²SCAN.", "r²SCAN": 1.31, "HSE06": 1.06, "DD-PBE0": 0.76, "HISS": 0.73, "HSE06, relaxed": 1.0}, {"member": "cell 4, site 170", "note": "Its trapped form is shallow in r²SCAN.", "r²SCAN": 1.01, "HSE06": 0.95, "DD-PBE0": 0.65, "HISS": 0.79, "HSE06, relaxed": 0.89}, {"member": "cell 4, site 89", "r²SCAN": 1.58, "HSE06": 1.5, "DD-PBE0": 1.18, "HISS": 1.2, "HSE06, relaxed": 1.45}, {"member": "cell 5, site 174", "r²SCAN": 0.78, "HSE06": 0.54, "DD-PBE0": 0.22, "HISS": 0.15, "HSE06, relaxed": 0.51}, {"member": "cell 5, site 76", "note": "Its trapped form is shallow in r²SCAN.", "r²SCAN": 1.22, "HSE06": 1.08, "DD-PBE0": 0.78, "HISS": 0.81, "HSE06, relaxed": 1.03}, {"member": "cell 5, site 78", "note": "Its trapped form is shallow in r²SCAN.", "r²SCAN": 0.88, "HSE06": 0.7, "DD-PBE0": 0.39, "HISS": 0.39, "HSE06, relaxed": 0.67}, {"member": "cell 5, site 89", "r²SCAN": 1.05, "HSE06": 0.84, "DD-PBE0": 0.52, "HISS": 0.43, "HSE06, relaxed": 0.8}, {"member": "cell 6, site 129", "r²SCAN": 1.19, "HSE06": 1.03, "DD-PBE0": 0.72, "HISS": 0.72, "HSE06, relaxed": 0.99}, {"member": "cell 6, site 151", "r²SCAN": 1.1, "HSE06": 0.95, "DD-PBE0": 0.63, "HISS": 0.53, "HSE06, relaxed": 0.92}, {"member": "cell 6, site 169", "r²SCAN": 1.2, "HSE06": 1.08, "DD-PBE0": 0.76, "HISS": 0.73, "HSE06, relaxed": 1.03}, {"member": "cell 6, site 172", "HSE06": 0.69, "DD-PBE0": 0.37, "HISS": 0.39, "HSE06, relaxed": 0.65}, {"member": "cell 7, site 149", "note": "Its trapped form is shallow in r²SCAN.", "r²SCAN": 0.81, "HSE06": 0.75, "DD-PBE0": 0.47, "HISS": 0.6}, {"member": "cell 7, site 156", "r²SCAN": 1.01, "HSE06": 0.82, "DD-PBE0": 0.5, "HISS": 0.46, "HSE06, relaxed": 0.77}, {"member": "cell 7, site 162", "note": "Its trapped form is shallow in r²SCAN.", "r²SCAN": 1.28, "HSE06": 1.11, "DD-PBE0": 0.79, "HISS": 0.75, "HSE06, relaxed": 1.07}, {"member": "cell 7, site 99", "r²SCAN": 1.0, "HSE06": 0.81, "DD-PBE0": 0.49, "HISS": 0.48, "HSE06, relaxed": 0.77}, {"member": "cell 8, site 112", "r²SCAN": 1.25, "HSE06": 1.09, "DD-PBE0": 0.78, "HSE06, relaxed": 1.05}, {"member": "cell 8, site 134", "note": "Its trapped form is shallow in r²SCAN.", "r²SCAN": 0.82, "HSE06": 0.66, "DD-PBE0": 0.35, "HISS": 0.39, "HSE06, relaxed": 0.61}, {"member": "cell 8, site 176", "note": "Its trapped form is shallow in r²SCAN.", "r²SCAN": 1.29, "HSE06": 1.25, "DD-PBE0": 0.95, "HISS": 1.01, "HSE06, relaxed": 1.18}, {"member": "cell 8, site 91", "note": "Its trapped form is shallow in r²SCAN.", "r²SCAN": 1.1, "HSE06": 1.01, "DD-PBE0": 0.7, "HISS": 0.79, "HSE06, relaxed": 0.97}]}, {"quantity": "the level (+1/−1) from the conduction edge once each charge has made the most downhill of its lowest few hops, if any, in eV", "methods_and_checks": ["Plane-wave PAW DFT, in periodic amorphous cells of about 72 metal atoms that a learned potential quenched and r²SCAN relaxed. r²SCAN found the structures, and the hybrids are single points there. DD-PBE0 has 1/ε∞ of exact exchange, and HISS is a double range-separated hybrid. \"HSE06, relaxed\" is no single point, but has each structure converged again in HSE06. At each charge DFT relaxed starting structures about the site, and for a full shell that stayed there a learned potential proposed more. The lowest form at the site was taken, which needn't be the lowest in the cell. Where hops were searched, it then settled, step by step, into any lower minimum that it reaches with its electrons kept, either over less than 0.2 eV or, if that minimum is no hop away, by a way no higher than its lowest hop. Values are for the settled form unless they say otherwise. H was searched throughout one sphere, of radius 3.5 Å about an O, so its forms lie at different places. At +1 it's a hydroxyl. At −1 it was searched as H⁻ on metal, and separately as a hydroxyl beside two electrons that metals trap within 4.2 Å of the H, and a level takes the lower of those in each method unless it says otherwise. That second search mostly began by drawing two metals together as the O between them made way. It had no learned potential, hops or settling, so how fast its form arises is unknown, and charge 0 wasn't started from it. A formation energy has the Fermi level at the conduction edge, counts O from ½O₂ and H from ½H₂ at rest, and has Kumagai and Oba's correction for a charge's images. A level (q/q′) is the Fermi level at which those charges tie. Levels are counted from the same method's conduction edge in the perfect cell, with its atoms at rest, so a negative one is in the gap and a positive one in the band. A site that has no such form, as one that traps nothing, has no value. From each method's conduction edge, 29 levels lay on average 0.57 eV higher in r²SCAN than in the RPA with G₀W₀'s edge, and 0.40 higher in HSE06 (19 and 14% of G₀W₀'s gap). DD-PBE0's and HISS's differed from the RPA's by 2 and 5% of it (root mean squares), though their gaps are 17% wider. In a larger sample r²SCAN's offset from the RPA was about 60% greater in Ga₂O₃ than in In-rich films, and HSE06's 35% (from seven and eight levels), so both probably understate a fall in levels with Ga. Shallow forms may ionise in a larger cell, and are commonest in films with little Ga. We found no measured thermodynamic level or formation energy of this defect in an amorphous film, so those and their trends with composition are unchecked. r²SCAN and HSE06 make H a shallow donor in crystalline ZnO, In₂O₃ and β-Ga₂O₃, as H or muonium is observed to be, while DD-PBE0 and HISS put its (+1/−1) level 0.3 eV under β-Ga₂O₃'s conduction edge. In dense amorphous InGaZnO₄ each method makes the lowest H⁺ stabler than the lowest H⁻ up to the conduction edge, in all eight cells, and in HSE06 no neutral atom was stable at any of 58 sites, as measured carriers and muons imply. A hydroxyl beside two trapped electrons, which was searched after that check, is stabler than the cell's lowest H⁺ at the edge in one of them in DD-PBE0 and HISS, and in none in r²SCAN or HSE06. With no bar set, H⁻'s filled level there (at the 50 or so sites where it stood out from the valence band) was on average 27% shallower in HSE06 than a measured state that grows with H but may be OH's, and 3 to 6% deeper in HISS and DD-PBE0. Five of hydrogen's harmonic wavenumbers in crystalline ZnO and In₂O₃ were 5.3% from measured ones in r²SCAN (root mean square, with the stretches' anharmonicity taken out), which just misses our bar of 5%. HSE06's gap of amorphous InGaZnO₄ is 21% under measured ones, and DD-PBE0's and HISS's are 8 to 9% over."], "members": [{"member": "cell 1, site 102", "note": "Its trapped form is shallow in r²SCAN.", "r²SCAN": 0.99, "HSE06": 0.81, "DD-PBE0": 0.5, "HISS": 0.33, "HSE06, relaxed": 0.75}, {"member": "cell 1, site 148", "note": "Its trapped form is shallow in r²SCAN.", "r²SCAN": 1.16, "HSE06": 1.06, "DD-PBE0": 0.76, "HISS": 0.88, "HSE06, relaxed": 1.0}, {"member": "cell 1, site 87", "note": "Its defect led to a lower form of the cell.", "r²SCAN": 1.07, "HSE06": 0.82, "DD-PBE0": 0.49, "HISS": 0.38, "HSE06, relaxed": 0.79}, {"member": "cell 1, site 98", "note": "Its trapped form is shallow in r²SCAN.", "r²SCAN": 1.4, "HSE06": 1.22, "DD-PBE0": 0.9, "HISS": 0.93, "HSE06, relaxed": 1.16}, {"member": "cell 2, site 136", "r²SCAN": 1.19, "HSE06": 1.0, "DD-PBE0": 0.67, "HISS": 0.54, "HSE06, relaxed": 0.96}, {"member": "cell 2, site 144", "note": "Its trapped form is shallow in r²SCAN.", "r²SCAN": 1.06, "HSE06": 0.83, "DD-PBE0": 0.5, "HISS": 0.39, "HSE06, relaxed": 0.73}, {"member": "cell 2, site 74", "note": "Its trapped form is shallow in r²SCAN.", "r²SCAN": 0.97, "HSE06": 0.83, "DD-PBE0": 0.51, "HISS": 0.57}, {"member": "cell 2, site 76", "r²SCAN": 1.03, "DD-PBE0": 0.52, "HISS": 0.47}, {"member": "cell 3, site 103", "note": "Its trapped form is shallow in r²SCAN.", "r²SCAN": 1.08, "HSE06": 0.97, "DD-PBE0": 0.66, "HISS": 0.73, "HSE06, relaxed": 0.92}, {"member": "cell 3, site 130", "r²SCAN": 1.41, "HSE06": 1.24, "DD-PBE0": 0.92, "HISS": 0.82, "HSE06, relaxed": 1.21}, {"member": "cell 3, site 142", "r²SCAN": 1.29, "HSE06": 1.13, "DD-PBE0": 0.81, "HISS": 0.71, "HSE06, relaxed": 1.09}, {"member": "cell 3, site 144", "note": "Its trapped form is shallow in r²SCAN.", "r²SCAN": 0.88, "HSE06": 0.77, "DD-PBE0": 0.45, "HISS": 0.51, "HSE06, relaxed": 0.72}, {"member": "cell 4, site 122", "note": "Its trapped form is shallow in r²SCAN.", "r²SCAN": 1.16, "HSE06": 1.0, "DD-PBE0": 0.69, "HISS": 0.69, "HSE06, relaxed": 0.92}, {"member": "cell 4, site 145", "note": "Its trapped form is shallow in r²SCAN.", "r²SCAN": 1.31, "HSE06": 1.06, "DD-PBE0": 0.76, "HISS": 0.73, "HSE06, relaxed": 1.0}, {"member": "cell 4, site 170", "note": "Its trapped form is shallow in r²SCAN.", "r²SCAN": 1.01, "HSE06": 0.95, "DD-PBE0": 0.65, "HISS": 0.79, "HSE06, relaxed": 0.89}, {"member": "cell 4, site 89", "r²SCAN": 1.58, "HSE06": 1.5, "DD-PBE0": 1.18, "HISS": 1.2, "HSE06, relaxed": 1.45}, {"member": "cell 5, site 174", "r²SCAN": 1.23, "HSE06": 1.01, "DD-PBE0": 0.69, "HISS": 0.66, "HSE06, relaxed": 0.97}, {"member": "cell 5, site 76", "note": "Its trapped form is shallow in r²SCAN.", "r²SCAN": 1.31, "HSE06": 1.2, "DD-PBE0": 0.88, "HISS": 0.83, "HSE06, relaxed": 1.17}, {"member": "cell 5, site 78", "note": "Its trapped form is shallow in r²SCAN.", "r²SCAN": 0.88, "HSE06": 0.7, "DD-PBE0": 0.39, "HISS": 0.39, "HSE06, relaxed": 0.67}, {"member": "cell 5, site 89", "r²SCAN": 1.19, "HSE06": 0.99, "DD-PBE0": 0.67, "HISS": 0.61, "HSE06, relaxed": 0.95}, {"member": "cell 6, site 129", "r²SCAN": 1.19, "HSE06": 1.03, "DD-PBE0": 0.72, "HISS": 0.72, "HSE06, relaxed": 0.99}, {"member": "cell 6, site 151", "r²SCAN": 1.1, "HSE06": 0.95, "DD-PBE0": 0.63, "HISS": 0.53, "HSE06, relaxed": 0.92}, {"member": "cell 6, site 169", "r²SCAN": 1.2, "HSE06": 1.08, "DD-PBE0": 0.76, "HISS": 0.73, "HSE06, relaxed": 1.03}, {"member": "cell 6, site 172", "HSE06": 0.69, "DD-PBE0": 0.37, "HISS": 0.39, "HSE06, relaxed": 0.65}, {"member": "cell 7, site 149", "note": "Its trapped form is shallow in r²SCAN.", "r²SCAN": 0.91, "HSE06": 0.89, "DD-PBE0": 0.6, "HISS": 0.77}, {"member": "cell 7, site 156", "r²SCAN": 1.01, "HSE06": 0.82, "DD-PBE0": 0.5, "HISS": 0.46, "HSE06, relaxed": 0.77}, {"member": "cell 7, site 162", "note": "Its trapped form is shallow in r²SCAN.", "r²SCAN": 1.16, "HSE06": 0.96, "DD-PBE0": 0.63, "HISS": 0.46, "HSE06, relaxed": 0.93}, {"member": "cell 7, site 99", "r²SCAN": 1.0, "HSE06": 0.81, "DD-PBE0": 0.49, "HISS": 0.48, "HSE06, relaxed": 0.77}, {"member": "cell 8, site 112", "r²SCAN": 1.25, "HSE06": 1.09, "DD-PBE0": 0.78, "HSE06, relaxed": 1.05}, {"member": "cell 8, site 134", "note": "Its trapped form is shallow in r²SCAN.", "r²SCAN": 0.82, "HSE06": 0.66, "DD-PBE0": 0.35, "HISS": 0.39, "HSE06, relaxed": 0.61}, {"member": "cell 8, site 176", "note": "Its trapped form is shallow in r²SCAN.", "r²SCAN": 1.29, "HSE06": 1.25, "DD-PBE0": 0.95, "HISS": 1.01, "HSE06, relaxed": 1.18}, {"member": "cell 8, site 91", "note": "Its trapped form is shallow in r²SCAN.", "r²SCAN": 1.1, "HSE06": 1.01, "DD-PBE0": 0.7, "HISS": 0.79, "HSE06, relaxed": 0.97}]}, {"quantity": "the formation energy at charge +1, in eV", "methods_and_checks": ["Plane-wave PAW DFT, in periodic amorphous cells of about 72 metal atoms that a learned potential quenched and r²SCAN relaxed. r²SCAN found the structures, and the hybrids are single points there. DD-PBE0 has 1/ε∞ of exact exchange, and HISS is a double range-separated hybrid. \"HSE06, relaxed\" is no single point, but has each structure converged again in HSE06. At each charge DFT relaxed starting structures about the site, and for a full shell that stayed there a learned potential proposed more. The lowest form at the site was taken, which needn't be the lowest in the cell. Where hops were searched, it then settled, step by step, into any lower minimum that it reaches with its electrons kept, either over less than 0.2 eV or, if that minimum is no hop away, by a way no higher than its lowest hop. Values are for the settled form unless they say otherwise. H was searched throughout one sphere, of radius 3.5 Å about an O, so its forms lie at different places. At +1 it's a hydroxyl. At −1 it was searched as H⁻ on metal, and separately as a hydroxyl beside two electrons that metals trap within 4.2 Å of the H, and a level takes the lower of those in each method unless it says otherwise. That second search mostly began by drawing two metals together as the O between them made way. It had no learned potential, hops or settling, so how fast its form arises is unknown, and charge 0 wasn't started from it. A formation energy has the Fermi level at the conduction edge, counts O from ½O₂ and H from ½H₂ at rest, and has Kumagai and Oba's correction for a charge's images. A level (q/q′) is the Fermi level at which those charges tie. Levels are counted from the same method's conduction edge in the perfect cell, with its atoms at rest, so a negative one is in the gap and a positive one in the band. A site that has no such form, as one that traps nothing, has no value. From each method's conduction edge, 29 levels lay on average 0.57 eV higher in r²SCAN than in the RPA with G₀W₀'s edge, and 0.40 higher in HSE06 (19 and 14% of G₀W₀'s gap). DD-PBE0's and HISS's differed from the RPA's by 2 and 5% of it (root mean squares), though their gaps are 17% wider. In a larger sample r²SCAN's offset from the RPA was about 60% greater in Ga₂O₃ than in In-rich films, and HSE06's 35% (from seven and eight levels), so both probably understate a fall in levels with Ga. Shallow forms may ionise in a larger cell, and are commonest in films with little Ga. We found no measured thermodynamic level or formation energy of this defect in an amorphous film, so those and their trends with composition are unchecked. r²SCAN and HSE06 make H a shallow donor in crystalline ZnO, In₂O₃ and β-Ga₂O₃, as H or muonium is observed to be, while DD-PBE0 and HISS put its (+1/−1) level 0.3 eV under β-Ga₂O₃'s conduction edge. In dense amorphous InGaZnO₄ each method makes the lowest H⁺ stabler than the lowest H⁻ up to the conduction edge, in all eight cells, and in HSE06 no neutral atom was stable at any of 58 sites, as measured carriers and muons imply. A hydroxyl beside two trapped electrons, which was searched after that check, is stabler than the cell's lowest H⁺ at the edge in one of them in DD-PBE0 and HISS, and in none in r²SCAN or HSE06. With no bar set, H⁻'s filled level there (at the 50 or so sites where it stood out from the valence band) was on average 27% shallower in HSE06 than a measured state that grows with H but may be OH's, and 3 to 6% deeper in HISS and DD-PBE0. Five of hydrogen's harmonic wavenumbers in crystalline ZnO and In₂O₃ were 5.3% from measured ones in r²SCAN (root mean square, with the stretches' anharmonicity taken out), which just misses our bar of 5%. HSE06's gap of amorphous InGaZnO₄ is 21% under measured ones, and DD-PBE0's and HISS's are 8 to 9% over."], "members": [{"member": "cell 1, site 102", "note": "Its own metals are In2Ga.", "r²SCAN": -0.91, "HSE06": -0.78, "DD-PBE0": -0.46, "HISS": -0.44, "HSE06, relaxed": -0.73}, {"member": "cell 1, site 148", "note": "Its own metals are Ga2.", "r²SCAN": -1.23, "HSE06": -1.11, "DD-PBE0": -0.8, "HISS": -0.81, "HSE06, relaxed": -1.05}, {"member": "cell 1, site 87", "note": "Its own metals are In3. Its defect led to a lower form of the cell.", "r²SCAN": -1.27, "HSE06": -1.0, "DD-PBE0": -0.68, "HISS": -0.55, "HSE06, relaxed": -0.95}, {"member": "cell 1, site 98", "note": "Its own metals are In3.", "r²SCAN": -1.15, "DD-PBE0": -0.62, "HISS": -0.56, "HSE06, relaxed": -0.89}, {"member": "cell 2, site 136", "note": "Its own metals are In3.", "r²SCAN": -1.09, "HSE06": -0.75, "DD-PBE0": -0.42, "HISS": -0.14, "HSE06, relaxed": -0.69}, {"member": "cell 2, site 144", "note": "Its own metals are In3.", "r²SCAN": -1.16, "DD-PBE0": -0.53, "HISS": -0.24, "HSE06, relaxed": -0.76}, {"member": "cell 2, site 74", "note": "Its own metals are In2Ga.", "r²SCAN": -1.02, "DD-PBE0": -0.53, "HISS": -0.48, "HSE06, relaxed": -0.77}, {"member": "cell 2, site 76", "note": "Its own metals are In2Ga.", "r²SCAN": -1.17, "HSE06": -1.07, "DD-PBE0": -0.75, "HISS": -0.74}, {"member": "cell 3, site 103", "note": "Its own metals are In2Ga.", "r²SCAN": -1.24, "HSE06": -1.11, "DD-PBE0": -0.8, "HISS": -0.79, "HSE06, relaxed": -1.07}, {"member": "cell 3, site 130", "note": "Its own metals are InGa.", "r²SCAN": -1.23, "HSE06": -1.07, "DD-PBE0": -0.75, "HISS": -0.69, "HSE06, relaxed": -1.03}, {"member": "cell 3, site 142", "note": "Its own metals are In3.", "r²SCAN": -1.23, "HSE06": -1.04, "DD-PBE0": -0.72, "HISS": -0.63, "HSE06, relaxed": -1.0}, {"member": "cell 3, site 144", "note": "Its own metals are In3.", "r²SCAN": -0.83, "HSE06": -0.88, "DD-PBE0": -0.56, "HISS": -0.68, "HSE06, relaxed": -0.82}, {"member": "cell 4, site 122", "note": "Its own metals are In3.", "r²SCAN": -1.19, "HSE06": -1.07, "DD-PBE0": -0.75, "HISS": -0.65, "HSE06, relaxed": -1.01}, {"member": "cell 4, site 145", "note": "Its own metals are In2.", "r²SCAN": -1.18, "HSE06": -1.12, "DD-PBE0": -0.81, "HISS": -0.91, "HSE06, relaxed": -1.06}, {"member": "cell 4, site 170", "note": "Its own metals are In3.", "r²SCAN": -1.27, "HSE06": -1.29, "DD-PBE0": -0.98, "HISS": -1.11, "HSE06, relaxed": -1.25}, {"member": "cell 4, site 89", "note": "Its own metals are In3.", "r²SCAN": -1.42, "HSE06": -1.34, "DD-PBE0": -1.02, "HISS": -1.04, "HSE06, relaxed": -1.28}, {"member": "cell 5, site 174", "note": "Its own metals are In2Ga.", "r²SCAN": -0.7, "HSE06": -0.52, "DD-PBE0": -0.2, "HISS": -0.09, "HSE06, relaxed": -0.49}, {"member": "cell 5, site 76", "note": "Its own metals are In2Ga.", "r²SCAN": -0.64, "HSE06": -0.54, "DD-PBE0": -0.22, "HISS": -0.23, "HSE06, relaxed": -0.51}, {"member": "cell 5, site 78", "note": "Its own metals are InGa2.", "r²SCAN": -1.33, "HSE06": -1.21, "DD-PBE0": -0.9, "HISS": -0.9, "HSE06, relaxed": -1.18}, {"member": "cell 5, site 89", "note": "Its own metals are In3.", "r²SCAN": -0.82, "HSE06": -0.68, "DD-PBE0": -0.36, "HISS": -0.3, "HSE06, relaxed": -0.65}, {"member": "cell 6, site 129", "note": "Its own metals are In3.", "r²SCAN": -0.89, "HSE06": -0.78, "DD-PBE0": -0.46, "HISS": -0.45, "HSE06, relaxed": -0.74}, {"member": "cell 6, site 151", "note": "Its own metals are InGa.", "r²SCAN": -1.1, "HSE06": -1.02, "DD-PBE0": -0.7, "HISS": -0.72, "HSE06, relaxed": -1.0}, {"member": "cell 6, site 169", "note": "Its own metals are In3.", "r²SCAN": -0.91, "HSE06": -0.78, "DD-PBE0": -0.46, "HISS": -0.46, "HSE06, relaxed": -0.74}, {"member": "cell 6, site 172", "note": "Its own metals are In2Ga.", "r²SCAN": -1.09, "HSE06": -1.01, "DD-PBE0": -0.7, "HISS": -0.77, "HSE06, relaxed": -0.98}, {"member": "cell 7, site 149", "note": "Its own metals are In2Ga.", "r²SCAN": -1.12, "HSE06": -0.96, "DD-PBE0": -0.64, "HISS": -0.57, "HSE06, relaxed": -0.93}, {"member": "cell 7, site 156", "note": "Its own metals are In3.", "r²SCAN": -1.36, "HSE06": -1.27, "DD-PBE0": -0.96, "HISS": -0.98, "HSE06, relaxed": -1.24}, {"member": "cell 7, site 162", "note": "Its own metals are InGa.", "r²SCAN": -1.11, "HSE06": -0.88, "DD-PBE0": -0.56, "HISS": -0.41}, {"member": "cell 7, site 99", "note": "Its own metals are In3.", "r²SCAN": -1.1, "HSE06": -0.97, "DD-PBE0": -0.66, "HISS": -0.65}, {"member": "cell 8, site 112", "note": "Its own metals are In3.", "r²SCAN": -1.29, "HSE06": -1.16, "HSE06, relaxed": -1.12}, {"member": "cell 8, site 134", "note": "Its own metals are In2.", "r²SCAN": -1.27, "HSE06": -1.26, "DD-PBE0": -0.95, "HISS": -1.06, "HSE06, relaxed": -1.22}, {"member": "cell 8, site 176", "note": "Its own metals are In3.", "r²SCAN": -1.05, "HSE06": -0.96, "DD-PBE0": -0.65, "HISS": -0.69, "HSE06, relaxed": -0.92}, {"member": "cell 8, site 91", "note": "Its own metals are In2Ga.", "r²SCAN": -1.11, "HSE06": -1.04, "DD-PBE0": -0.72, "HISS": -0.73, "HSE06, relaxed": -1.01}]}, {"quantity": "the formation energy at charge −1, in eV", "methods_and_checks": ["Plane-wave PAW DFT, in periodic amorphous cells of about 72 metal atoms that a learned potential quenched and r²SCAN relaxed. r²SCAN found the structures, and the hybrids are single points there. DD-PBE0 has 1/ε∞ of exact exchange, and HISS is a double range-separated hybrid. \"HSE06, relaxed\" is no single point, but has each structure converged again in HSE06. At each charge DFT relaxed starting structures about the site, and for a full shell that stayed there a learned potential proposed more. The lowest form at the site was taken, which needn't be the lowest in the cell. Where hops were searched, it then settled, step by step, into any lower minimum that it reaches with its electrons kept, either over less than 0.2 eV or, if that minimum is no hop away, by a way no higher than its lowest hop. Values are for the settled form unless they say otherwise. H was searched throughout one sphere, of radius 3.5 Å about an O, so its forms lie at different places. At +1 it's a hydroxyl. At −1 it was searched as H⁻ on metal, and separately as a hydroxyl beside two electrons that metals trap within 4.2 Å of the H, and a level takes the lower of those in each method unless it says otherwise. That second search mostly began by drawing two metals together as the O between them made way. It had no learned potential, hops or settling, so how fast its form arises is unknown, and charge 0 wasn't started from it. A formation energy has the Fermi level at the conduction edge, counts O from ½O₂ and H from ½H₂ at rest, and has Kumagai and Oba's correction for a charge's images. A level (q/q′) is the Fermi level at which those charges tie. Levels are counted from the same method's conduction edge in the perfect cell, with its atoms at rest, so a negative one is in the gap and a positive one in the band. A site that has no such form, as one that traps nothing, has no value. From each method's conduction edge, 29 levels lay on average 0.57 eV higher in r²SCAN than in the RPA with G₀W₀'s edge, and 0.40 higher in HSE06 (19 and 14% of G₀W₀'s gap). DD-PBE0's and HISS's differed from the RPA's by 2 and 5% of it (root mean squares), though their gaps are 17% wider. In a larger sample r²SCAN's offset from the RPA was about 60% greater in Ga₂O₃ than in In-rich films, and HSE06's 35% (from seven and eight levels), so both probably understate a fall in levels with Ga. Shallow forms may ionise in a larger cell, and are commonest in films with little Ga. We found no measured thermodynamic level or formation energy of this defect in an amorphous film, so those and their trends with composition are unchecked. r²SCAN and HSE06 make H a shallow donor in crystalline ZnO, In₂O₃ and β-Ga₂O₃, as H or muonium is observed to be, while DD-PBE0 and HISS put its (+1/−1) level 0.3 eV under β-Ga₂O₃'s conduction edge. In dense amorphous InGaZnO₄ each method makes the lowest H⁺ stabler than the lowest H⁻ up to the conduction edge, in all eight cells, and in HSE06 no neutral atom was stable at any of 58 sites, as measured carriers and muons imply. A hydroxyl beside two trapped electrons, which was searched after that check, is stabler than the cell's lowest H⁺ at the edge in one of them in DD-PBE0 and HISS, and in none in r²SCAN or HSE06. With no bar set, H⁻'s filled level there (at the 50 or so sites where it stood out from the valence band) was on average 27% shallower in HSE06 than a measured state that grows with H but may be OH's, and 3 to 6% deeper in HISS and DD-PBE0. Five of hydrogen's harmonic wavenumbers in crystalline ZnO and In₂O₃ were 5.3% from measured ones in r²SCAN (root mean square, with the stretches' anharmonicity taken out), which just misses our bar of 5%. HSE06's gap of amorphous InGaZnO₄ is 21% under measured ones, and DD-PBE0's and HISS's are 8 to 9% over."], "members": [{"member": "cell 1, site 102", "note": "Its trapped form is shallow in r²SCAN.", "r²SCAN": 1.06, "HSE06": 0.84, "DD-PBE0": 0.54, "HISS": 0.22, "HSE06, relaxed": 0.78}, {"member": "cell 1, site 148", "note": "Its trapped form is shallow in r²SCAN.", "r²SCAN": 1.1, "HSE06": 1.02, "DD-PBE0": 0.72, "HISS": 0.96, "HSE06, relaxed": 0.96}, {"member": "cell 1, site 87", "note": "Its defect led to a lower form of the cell.", "r²SCAN": 0.88, "HSE06": 0.64, "DD-PBE0": 0.31, "HISS": 0.21, "HSE06, relaxed": 0.63}, {"member": "cell 1, site 98", "note": "Its trapped form is shallow in r²SCAN.", "r²SCAN": 1.65, "HSE06": 1.49, "DD-PBE0": 1.19, "HISS": 1.29, "HSE06, relaxed": 1.44}, {"member": "cell 2, site 136", "r²SCAN": 1.29, "HSE06": 1.25, "DD-PBE0": 0.92, "HSE06, relaxed": 1.22}, {"member": "cell 2, site 144", "note": "Its trapped form is shallow in r²SCAN.", "r²SCAN": 1.58, "HSE06": 1.33, "DD-PBE0": 1.01, "HISS": 0.99, "HSE06, relaxed": 1.27}, {"member": "cell 2, site 74", "note": "Its trapped form is shallow in r²SCAN.", "r²SCAN": 0.93, "HSE06": 0.81, "DD-PBE0": 0.5, "HISS": 0.65}, {"member": "cell 2, site 76", "r²SCAN": 0.88, "HSE06": 0.63, "DD-PBE0": 0.3, "HISS": 0.19, "HSE06, relaxed": 0.6}, {"member": "cell 3, site 103", "note": "Its trapped form is shallow in r²SCAN.", "r²SCAN": 0.92, "HSE06": 0.83, "DD-PBE0": 0.53, "HISS": 0.68, "HSE06, relaxed": 0.77}, {"member": "cell 3, site 130", "r²SCAN": 1.59, "HSE06": 1.42, "DD-PBE0": 1.09, "HISS": 0.95, "HSE06, relaxed": 1.39}, {"member": "cell 3, site 142", "r²SCAN": 1.35, "HSE06": 1.23, "DD-PBE0": 0.89, "HISS": 0.79, "HSE06, relaxed": 1.18}, {"member": "cell 3, site 144", "note": "Its trapped form is shallow in r²SCAN.", "r²SCAN": 0.93, "HSE06": 0.66, "DD-PBE0": 0.34, "HISS": 0.33, "HSE06, relaxed": 0.62}, {"member": "cell 4, site 122", "note": "Its trapped form is shallow in r²SCAN.", "r²SCAN": 1.14, "DD-PBE0": 0.63, "HISS": 0.75, "HSE06, relaxed": 0.84}, {"member": "cell 4, site 145", "note": "Its trapped form is shallow in r²SCAN.", "r²SCAN": 1.44, "HSE06": 1.01, "DD-PBE0": 0.7, "HISS": 0.55}, {"member": "cell 4, site 170", "note": "Its trapped form is shallow in r²SCAN.", "r²SCAN": 0.75, "HSE06": 0.61, "DD-PBE0": 0.32, "HISS": 0.46, "HSE06, relaxed": 0.52}, {"member": "cell 4, site 89", "r²SCAN": 1.73, "HSE06": 1.66, "DD-PBE0": 1.34, "HISS": 1.36, "HSE06, relaxed": 1.62}, {"member": "cell 5, site 174", "HSE06": 0.57, "DD-PBE0": 0.25, "HISS": 0.21, "HSE06, relaxed": 0.53}, {"member": "cell 5, site 76", "note": "Its trapped form is shallow in r²SCAN.", "r²SCAN": 1.79, "HSE06": 1.63, "DD-PBE0": 1.33, "HISS": 1.39, "HSE06, relaxed": 1.56}, {"member": "cell 5, site 78", "note": "Its trapped form is shallow in r²SCAN.", "r²SCAN": 0.43, "HSE06": 0.2, "DD-PBE0": -0.12, "HISS": -0.13, "HSE06, relaxed": 0.16}, {"member": "cell 5, site 89", "r²SCAN": 1.28, "HSE06": 0.99, "DD-PBE0": 0.68, "HISS": 0.56, "HSE06, relaxed": 0.95}, {"member": "cell 6, site 129", "r²SCAN": 1.49, "HSE06": 1.29, "DD-PBE0": 0.97, "HISS": 0.98, "HSE06, relaxed": 1.24}, {"member": "cell 6, site 151", "r²SCAN": 1.11, "HSE06": 0.88, "DD-PBE0": 0.56, "HISS": 0.34, "HSE06, relaxed": 0.83}, {"member": "cell 6, site 169", "r²SCAN": 1.49, "HSE06": 1.38, "DD-PBE0": 1.06, "HISS": 0.99, "HSE06, relaxed": 1.31}, {"member": "cell 6, site 172", "r²SCAN": 0.62, "HSE06": 0.37, "DD-PBE0": 0.04, "HISS": 0.01, "HSE06, relaxed": 0.32}, {"member": "cell 7, site 149", "note": "Its trapped form is shallow in r²SCAN.", "r²SCAN": 0.51, "HSE06": 0.54, "DD-PBE0": 0.29, "HISS": 0.62}, {"member": "cell 7, site 156", "r²SCAN": 0.65, "HSE06": 0.37, "DD-PBE0": 0.04, "HISS": -0.07, "HSE06, relaxed": 0.31}, {"member": "cell 7, site 162", "note": "Its trapped form is shallow in r²SCAN.", "r²SCAN": 1.44, "HSE06": 1.33, "DD-PBE0": 1.02, "HISS": 1.08, "HSE06, relaxed": 1.28}, {"member": "cell 7, site 99", "r²SCAN": 0.9, "HSE06": 0.64, "DD-PBE0": 0.32, "HISS": 0.32, "HSE06, relaxed": 0.59}, {"member": "cell 8, site 112", "r²SCAN": 1.21, "HSE06": 1.02, "DD-PBE0": 0.71, "HSE06, relaxed": 0.99}, {"member": "cell 8, site 134", "note": "Its trapped form is shallow in r²SCAN.", "r²SCAN": 0.36, "HSE06": 0.05, "DD-PBE0": -0.26, "HISS": -0.28, "HSE06, relaxed": 0.0}, {"member": "cell 8, site 176", "note": "Its trapped form is shallow in r²SCAN.", "r²SCAN": 1.53, "HSE06": 1.54, "DD-PBE0": 1.25, "HISS": 1.33, "HSE06, relaxed": 1.43}, {"member": "cell 8, site 91", "note": "Its trapped form is shallow in r²SCAN.", "r²SCAN": 1.08, "HSE06": 0.99, "DD-PBE0": 0.69, "HSE06, relaxed": 0.93}]}, {"quantity": "the level (+1/−1) from the conduction edge with H⁻ alone at −1, in eV", "methods_and_checks": ["Plane-wave PAW DFT, in periodic amorphous cells of about 72 metal atoms that a learned potential quenched and r²SCAN relaxed. r²SCAN found the structures, and the hybrids are single points there. DD-PBE0 has 1/ε∞ of exact exchange, and HISS is a double range-separated hybrid. \"HSE06, relaxed\" is no single point, but has each structure converged again in HSE06. At each charge DFT relaxed starting structures about the site, and for a full shell that stayed there a learned potential proposed more. The lowest form at the site was taken, which needn't be the lowest in the cell. Where hops were searched, it then settled, step by step, into any lower minimum that it reaches with its electrons kept, either over less than 0.2 eV or, if that minimum is no hop away, by a way no higher than its lowest hop. Values are for the settled form unless they say otherwise. H was searched throughout one sphere, of radius 3.5 Å about an O, so its forms lie at different places. At +1 it's a hydroxyl. At −1 it was searched as H⁻ on metal, and separately as a hydroxyl beside two electrons that metals trap within 4.2 Å of the H, and a level takes the lower of those in each method unless it says otherwise. That second search mostly began by drawing two metals together as the O between them made way. It had no learned potential, hops or settling, so how fast its form arises is unknown, and charge 0 wasn't started from it. A formation energy has the Fermi level at the conduction edge, counts O from ½O₂ and H from ½H₂ at rest, and has Kumagai and Oba's correction for a charge's images. A level (q/q′) is the Fermi level at which those charges tie. Levels are counted from the same method's conduction edge in the perfect cell, with its atoms at rest, so a negative one is in the gap and a positive one in the band. A site that has no such form, as one that traps nothing, has no value. From each method's conduction edge, 29 levels lay on average 0.57 eV higher in r²SCAN than in the RPA with G₀W₀'s edge, and 0.40 higher in HSE06 (19 and 14% of G₀W₀'s gap). DD-PBE0's and HISS's differed from the RPA's by 2 and 5% of it (root mean squares), though their gaps are 17% wider. In a larger sample r²SCAN's offset from the RPA was about 60% greater in Ga₂O₃ than in In-rich films, and HSE06's 35% (from seven and eight levels), so both probably understate a fall in levels with Ga. Shallow forms may ionise in a larger cell, and are commonest in films with little Ga. We found no measured thermodynamic level or formation energy of this defect in an amorphous film, so those and their trends with composition are unchecked. r²SCAN and HSE06 make H a shallow donor in crystalline ZnO, In₂O₃ and β-Ga₂O₃, as H or muonium is observed to be, while DD-PBE0 and HISS put its (+1/−1) level 0.3 eV under β-Ga₂O₃'s conduction edge. In dense amorphous InGaZnO₄ each method makes the lowest H⁺ stabler than the lowest H⁻ up to the conduction edge, in all eight cells, and in HSE06 no neutral atom was stable at any of 58 sites, as measured carriers and muons imply. A hydroxyl beside two trapped electrons, which was searched after that check, is stabler than the cell's lowest H⁺ at the edge in one of them in DD-PBE0 and HISS, and in none in r²SCAN or HSE06. With no bar set, H⁻'s filled level there (at the 50 or so sites where it stood out from the valence band) was on average 27% shallower in HSE06 than a measured state that grows with H but may be OH's, and 3 to 6% deeper in HISS and DD-PBE0. Five of hydrogen's harmonic wavenumbers in crystalline ZnO and In₂O₃ were 5.3% from measured ones in r²SCAN (root mean square, with the stretches' anharmonicity taken out), which just misses our bar of 5%. HSE06's gap of amorphous InGaZnO₄ is 21% under measured ones, and DD-PBE0's and HISS's are 8 to 9% over."], "members": [{"member": "cell 1, site 102", "r²SCAN": 1.05, "HSE06": 0.84, "DD-PBE0": 0.51, "HISS": 0.33, "HSE06, relaxed": 0.81}, {"member": "cell 1, site 148", "r²SCAN": 1.56, "HSE06": 1.47, "DD-PBE0": 1.15, "HISS": 1.16}, {"member": "cell 1, site 87", "note": "Its defect led to a lower form of the cell.", "r²SCAN": 1.41, "HSE06": 1.18, "HISS": 0.65, "HSE06, relaxed": 1.14}, {"member": "cell 1, site 98", "r²SCAN": 1.43, "HSE06": 1.3, "DD-PBE0": 0.97, "HISS": 0.93, "HSE06, relaxed": 1.25}, {"member": "cell 2, site 136", "r²SCAN": 1.19, "HSE06": 1.0, "DD-PBE0": 0.67, "HISS": 0.54, "HSE06, relaxed": 0.96}, {"member": "cell 2, site 144", "r²SCAN": 1.5, "HSE06": 1.25, "DD-PBE0": 0.92, "HISS": 0.68, "HSE06, relaxed": 1.18}, {"member": "cell 2, site 74", "r²SCAN": 1.22, "HSE06": 1.03, "DD-PBE0": 0.7, "HISS": 0.57, "HSE06, relaxed": 0.95}, {"member": "cell 2, site 76", "r²SCAN": 1.23, "HSE06": 1.15, "DD-PBE0": 0.83, "HISS": 0.81}, {"member": "cell 3, site 103", "r²SCAN": 1.43, "HSE06": 1.32, "DD-PBE0": 1.0, "HISS": 0.96, "HSE06, relaxed": 1.29}, {"member": "cell 3, site 130", "r²SCAN": 1.41, "HSE06": 1.24, "DD-PBE0": 0.92, "HISS": 0.82, "HSE06, relaxed": 1.21}, {"member": "cell 3, site 142", "r²SCAN": 1.29, "HSE06": 1.13, "DD-PBE0": 0.81, "HISS": 0.71, "HSE06, relaxed": 1.09}, {"member": "cell 3, site 144", "r²SCAN": 1.11, "HSE06": 1.1, "DD-PBE0": 0.78, "HISS": 0.81, "HSE06, relaxed": 1.05}, {"member": "cell 4, site 122", "r²SCAN": 1.53, "HSE06": 1.39, "DD-PBE0": 1.07, "HISS": 1.0, "HSE06, relaxed": 1.34}, {"member": "cell 4, site 145", "r²SCAN": 1.57, "HSE06": 1.48, "DD-PBE0": 1.17, "HISS": 1.2, "HSE06, relaxed": 1.43}, {"member": "cell 4, site 170", "r²SCAN": 1.48, "HSE06": 1.41, "DD-PBE0": 1.09, "HISS": 1.11, "HSE06, relaxed": 1.37}, {"member": "cell 4, site 89", "r²SCAN": 1.58, "HSE06": 1.5, "DD-PBE0": 1.18, "HISS": 1.2, "HSE06, relaxed": 1.45}, {"member": "cell 5, site 174", "r²SCAN": 1.34, "HSE06": 1.18, "HISS": 0.75, "HSE06, relaxed": 1.14}, {"member": "cell 5, site 76", "r²SCAN": 1.31, "HSE06": 1.19, "HISS": 0.82, "HSE06, relaxed": 1.15}, {"member": "cell 5, site 78", "r²SCAN": 1.55, "HSE06": 1.41, "DD-PBE0": 1.09, "HISS": 1.07, "HSE06, relaxed": 1.38}, {"member": "cell 5, site 89", "r²SCAN": 1.05, "HSE06": 0.88, "DD-PBE0": 0.55, "HISS": 0.43}, {"member": "cell 6, site 129", "r²SCAN": 1.23, "HSE06": 1.1, "DD-PBE0": 0.78, "HISS": 0.72, "HSE06, relaxed": 1.07}, {"member": "cell 6, site 151", "r²SCAN": 1.14, "HSE06": 0.99, "DD-PBE0": 0.66, "HISS": 0.53, "HSE06, relaxed": 0.93}, {"member": "cell 6, site 169", "r²SCAN": 1.2, "HSE06": 1.08, "DD-PBE0": 0.76, "HISS": 0.73, "HSE06, relaxed": 1.03}, {"member": "cell 6, site 172", "r²SCAN": 1.6, "HSE06": 1.51, "DD-PBE0": 1.19, "HISS": 1.22, "HSE06, relaxed": 1.47}, {"member": "cell 7, site 149", "r²SCAN": 1.46, "HSE06": 1.3, "DD-PBE0": 0.97, "HSE06, relaxed": 1.25}, {"member": "cell 7, site 156", "r²SCAN": 1.64, "HSE06": 1.52, "DD-PBE0": 1.2, "HISS": 1.19, "HSE06, relaxed": 1.48}, {"member": "cell 7, site 162", "note": "Its trapped form is shallow in r²SCAN.", "r²SCAN": 1.85, "HSE06": 1.67, "DD-PBE0": 1.34, "HISS": 1.26, "HSE06, relaxed": 1.63}, {"member": "cell 7, site 99", "r²SCAN": 1.46, "HSE06": 1.42, "DD-PBE0": 1.1, "HISS": 1.17, "HSE06, relaxed": 1.39}, {"member": "cell 8, site 112", "r²SCAN": 1.36, "HSE06": 1.23, "DD-PBE0": 0.91, "HSE06, relaxed": 1.19}, {"member": "cell 8, site 134", "r²SCAN": 1.55, "HSE06": 1.47, "DD-PBE0": 1.15, "HISS": 1.19, "HSE06, relaxed": 1.43}, {"member": "cell 8, site 176", "r²SCAN": 1.46, "HSE06": 1.34, "DD-PBE0": 1.02, "HISS": 1.01, "HSE06, relaxed": 1.3}, {"member": "cell 8, site 91", "r²SCAN": 1.55, "HSE06": 1.47, "DD-PBE0": 1.14, "HISS": 1.14, "HSE06, relaxed": 1.43}]}, {"quantity": "the formation energy at charge −1 with H⁻ alone, in eV", "methods_and_checks": ["Plane-wave PAW DFT, in periodic amorphous cells of about 72 metal atoms that a learned potential quenched and r²SCAN relaxed. r²SCAN found the structures, and the hybrids are single points there. DD-PBE0 has 1/ε∞ of exact exchange, and HISS is a double range-separated hybrid. \"HSE06, relaxed\" is no single point, but has each structure converged again in HSE06. At each charge DFT relaxed starting structures about the site, and for a full shell that stayed there a learned potential proposed more. The lowest form at the site was taken, which needn't be the lowest in the cell. Where hops were searched, it then settled, step by step, into any lower minimum that it reaches with its electrons kept, either over less than 0.2 eV or, if that minimum is no hop away, by a way no higher than its lowest hop. Values are for the settled form unless they say otherwise. H was searched throughout one sphere, of radius 3.5 Å about an O, so its forms lie at different places. At +1 it's a hydroxyl. At −1 it was searched as H⁻ on metal, and separately as a hydroxyl beside two electrons that metals trap within 4.2 Å of the H, and a level takes the lower of those in each method unless it says otherwise. That second search mostly began by drawing two metals together as the O between them made way. It had no learned potential, hops or settling, so how fast its form arises is unknown, and charge 0 wasn't started from it. A formation energy has the Fermi level at the conduction edge, counts O from ½O₂ and H from ½H₂ at rest, and has Kumagai and Oba's correction for a charge's images. A level (q/q′) is the Fermi level at which those charges tie. Levels are counted from the same method's conduction edge in the perfect cell, with its atoms at rest, so a negative one is in the gap and a positive one in the band. A site that has no such form, as one that traps nothing, has no value. From each method's conduction edge, 29 levels lay on average 0.57 eV higher in r²SCAN than in the RPA with G₀W₀'s edge, and 0.40 higher in HSE06 (19 and 14% of G₀W₀'s gap). DD-PBE0's and HISS's differed from the RPA's by 2 and 5% of it (root mean squares), though their gaps are 17% wider. In a larger sample r²SCAN's offset from the RPA was about 60% greater in Ga₂O₃ than in In-rich films, and HSE06's 35% (from seven and eight levels), so both probably understate a fall in levels with Ga. Shallow forms may ionise in a larger cell, and are commonest in films with little Ga. We found no measured thermodynamic level or formation energy of this defect in an amorphous film, so those and their trends with composition are unchecked. r²SCAN and HSE06 make H a shallow donor in crystalline ZnO, In₂O₃ and β-Ga₂O₃, as H or muonium is observed to be, while DD-PBE0 and HISS put its (+1/−1) level 0.3 eV under β-Ga₂O₃'s conduction edge. In dense amorphous InGaZnO₄ each method makes the lowest H⁺ stabler than the lowest H⁻ up to the conduction edge, in all eight cells, and in HSE06 no neutral atom was stable at any of 58 sites, as measured carriers and muons imply. A hydroxyl beside two trapped electrons, which was searched after that check, is stabler than the cell's lowest H⁺ at the edge in one of them in DD-PBE0 and HISS, and in none in r²SCAN or HSE06. With no bar set, H⁻'s filled level there (at the 50 or so sites where it stood out from the valence band) was on average 27% shallower in HSE06 than a measured state that grows with H but may be OH's, and 3 to 6% deeper in HISS and DD-PBE0. Five of hydrogen's harmonic wavenumbers in crystalline ZnO and In₂O₃ were 5.3% from measured ones in r²SCAN (root mean square, with the stretches' anharmonicity taken out), which just misses our bar of 5%. HSE06's gap of amorphous InGaZnO₄ is 21% under measured ones, and DD-PBE0's and HISS's are 8 to 9% over."], "members": [{"member": "cell 1, site 102", "note": "Its own metals are In2.", "r²SCAN": 1.2, "HSE06": 0.9, "DD-PBE0": 0.56, "HISS": 0.22, "HSE06, relaxed": 0.89}, {"member": "cell 1, site 148", "note": "Its own metals are In.", "r²SCAN": 1.9, "HSE06": 1.83, "DD-PBE0": 1.5, "HISS": 1.51}, {"member": "cell 1, site 87", "note": "Its own metals are InGa. Its defect led to a lower form of the cell.", "r²SCAN": 1.55, "HSE06": 1.35, "DD-PBE0": 1.02, "HISS": 0.75, "HSE06, relaxed": 1.34}, {"member": "cell 1, site 98", "note": "Its own metals are In2.", "r²SCAN": 1.71, "HSE06": 1.65, "DD-PBE0": 1.33, "HISS": 1.29, "HSE06, relaxed": 1.61}, {"member": "cell 2, site 136", "note": "Its own metals are In2.", "r²SCAN": 1.29, "HSE06": 1.25, "DD-PBE0": 0.92, "HSE06, relaxed": 1.22}, {"member": "cell 2, site 144", "note": "Its own metals are In2.", "r²SCAN": 1.85, "HSE06": 1.65, "DD-PBE0": 1.31, "HISS": 1.12, "HSE06, relaxed": 1.6}, {"member": "cell 2, site 74", "note": "Its own metals are In2.", "r²SCAN": 1.42, "HSE06": 1.21, "HISS": 0.65, "HSE06, relaxed": 1.13}, {"member": "cell 2, site 76", "note": "Its own metals are InGa.", "r²SCAN": 1.29, "HSE06": 1.24, "DD-PBE0": 0.91, "HISS": 0.88, "HSE06, relaxed": 1.23}, {"member": "cell 3, site 103", "note": "Its own metals are In2.", "r²SCAN": 1.63, "HSE06": 1.53, "DD-PBE0": 1.2, "HISS": 1.13, "HSE06, relaxed": 1.52}, {"member": "cell 3, site 130", "note": "Its own metals are In2.", "r²SCAN": 1.59, "HSE06": 1.42, "DD-PBE0": 1.09, "HISS": 0.95, "HSE06, relaxed": 1.39}, {"member": "cell 3, site 142", "note": "Its own metals are Ga.", "r²SCAN": 1.35, "HSE06": 1.23, "DD-PBE0": 0.89, "HISS": 0.79, "HSE06, relaxed": 1.18}, {"member": "cell 3, site 144", "note": "Its own metals are In2.", "r²SCAN": 1.39, "HSE06": 1.32, "DD-PBE0": 0.99, "HSE06, relaxed": 1.28}, {"member": "cell 4, site 122", "note": "Its own metals are In2.", "r²SCAN": 1.87, "HSE06": 1.72, "DD-PBE0": 1.4, "HISS": 1.36, "HSE06, relaxed": 1.68}, {"member": "cell 4, site 145", "note": "Its own metals are In2.", "r²SCAN": 1.96, "HSE06": 1.84, "DD-PBE0": 1.52, "HISS": 1.49, "HSE06, relaxed": 1.81}, {"member": "cell 4, site 170", "note": "Its own metals are In2.", "r²SCAN": 1.69, "HSE06": 1.53, "DD-PBE0": 1.2, "HISS": 1.12, "HSE06, relaxed": 1.49}, {"member": "cell 4, site 89", "note": "Its own metals are InGa.", "r²SCAN": 1.73, "HSE06": 1.66, "DD-PBE0": 1.34, "HISS": 1.36, "HSE06, relaxed": 1.62}, {"member": "cell 5, site 174", "note": "Its own metals are Ga.", "r²SCAN": 1.98, "HSE06": 1.84, "DD-PBE0": 1.51, "HISS": 1.41, "HSE06, relaxed": 1.8}, {"member": "cell 5, site 76", "note": "Its own metals are Ga.", "r²SCAN": 1.98, "HSE06": 1.84, "DD-PBE0": 1.51, "HISS": 1.4, "HSE06, relaxed": 1.8}, {"member": "cell 5, site 78", "note": "Its own metals are In3.", "r²SCAN": 1.76, "HSE06": 1.61, "DD-PBE0": 1.28, "HISS": 1.24, "HSE06, relaxed": 1.57}, {"member": "cell 5, site 89", "note": "Its own metals are In2.", "r²SCAN": 1.28, "HSE06": 1.08, "DD-PBE0": 0.75, "HISS": 0.56, "HSE06, relaxed": 1.05}, {"member": "cell 6, site 129", "note": "Its own metals are In2.", "r²SCAN": 1.57, "HSE06": 1.42, "DD-PBE0": 1.09, "HISS": 0.98, "HSE06, relaxed": 1.39}, {"member": "cell 6, site 151", "note": "Its own metals are In2.", "r²SCAN": 1.18, "HSE06": 0.96, "DD-PBE0": 0.62, "HISS": 0.34}, {"member": "cell 6, site 169", "note": "Its own metals are In2.", "r²SCAN": 1.49, "HSE06": 1.38, "DD-PBE0": 1.06, "HISS": 0.99, "HSE06, relaxed": 1.31}, {"member": "cell 6, site 172", "note": "Its own metals are In2.", "r²SCAN": 2.11, "HSE06": 2.01, "DD-PBE0": 1.68, "HISS": 1.68, "HSE06, relaxed": 1.96}, {"member": "cell 7, site 149", "note": "Its own metals are InGa.", "r²SCAN": 1.81, "HSE06": 1.63, "DD-PBE0": 1.29, "HISS": 1.14, "HSE06, relaxed": 1.58}, {"member": "cell 7, site 156", "note": "Its own metals are In4.", "r²SCAN": 1.93, "HSE06": 1.77, "DD-PBE0": 1.45, "HISS": 1.39, "HSE06, relaxed": 1.72}, {"member": "cell 7, site 162", "note": "Its own metals are In2. Its trapped form is shallow in r²SCAN.", "r²SCAN": 2.59, "HSE06": 2.45, "DD-PBE0": 2.13, "HISS": 2.11, "HSE06, relaxed": 2.4}, {"member": "cell 7, site 99", "note": "Its own metals are In2.", "r²SCAN": 1.81, "HSE06": 1.88, "DD-PBE0": 1.55, "HISS": 1.69, "HSE06, relaxed": 1.84}, {"member": "cell 8, site 112", "note": "Its own metals are In2.", "r²SCAN": 1.44, "HSE06": 1.29, "DD-PBE0": 0.96, "HISS": 0.88, "HSE06, relaxed": 1.26}, {"member": "cell 8, site 134", "note": "Its own metals are In2.", "r²SCAN": 1.83, "HSE06": 1.67, "DD-PBE0": 1.35, "HISS": 1.31, "HSE06, relaxed": 1.64}, {"member": "cell 8, site 176", "note": "Its own metals are InGa.", "r²SCAN": 1.87, "HSE06": 1.73, "DD-PBE0": 1.4, "HISS": 1.33, "HSE06, relaxed": 1.68}, {"member": "cell 8, site 91", "note": "Its own metals are In3.", "r²SCAN": 1.99, "HSE06": 1.89, "DD-PBE0": 1.57, "HISS": 1.56, "HSE06, relaxed": 1.85}]}, {"quantity": "the energy at charge −1 of the hydroxyl beside trapped electrons, over H⁻'s, in eV", "methods_and_checks": ["Plane-wave PAW DFT, in periodic amorphous cells of about 72 metal atoms that a learned potential quenched and r²SCAN relaxed. r²SCAN found the structures, and the hybrids are single points there. DD-PBE0 has 1/ε∞ of exact exchange, and HISS is a double range-separated hybrid. \"HSE06, relaxed\" is no single point, but has each structure converged again in HSE06. At each charge DFT relaxed starting structures about the site, and for a full shell that stayed there a learned potential proposed more. The lowest form at the site was taken, which needn't be the lowest in the cell. Where hops were searched, it then settled, step by step, into any lower minimum that it reaches with its electrons kept, either over less than 0.2 eV or, if that minimum is no hop away, by a way no higher than its lowest hop. Values are for the settled form unless they say otherwise. H was searched throughout one sphere, of radius 3.5 Å about an O, so its forms lie at different places. At +1 it's a hydroxyl. At −1 it was searched as H⁻ on metal, and separately as a hydroxyl beside two electrons that metals trap within 4.2 Å of the H, and a level takes the lower of those in each method unless it says otherwise. That second search mostly began by drawing two metals together as the O between them made way. It had no learned potential, hops or settling, so how fast its form arises is unknown, and charge 0 wasn't started from it. A formation energy has the Fermi level at the conduction edge, counts O from ½O₂ and H from ½H₂ at rest, and has Kumagai and Oba's correction for a charge's images. A level (q/q′) is the Fermi level at which those charges tie. Levels are counted from the same method's conduction edge in the perfect cell, with its atoms at rest, so a negative one is in the gap and a positive one in the band. A site that has no such form, as one that traps nothing, has no value. From each method's conduction edge, 29 levels lay on average 0.57 eV higher in r²SCAN than in the RPA with G₀W₀'s edge, and 0.40 higher in HSE06 (19 and 14% of G₀W₀'s gap). DD-PBE0's and HISS's differed from the RPA's by 2 and 5% of it (root mean squares), though their gaps are 17% wider. In a larger sample r²SCAN's offset from the RPA was about 60% greater in Ga₂O₃ than in In-rich films, and HSE06's 35% (from seven and eight levels), so both probably understate a fall in levels with Ga. Shallow forms may ionise in a larger cell, and are commonest in films with little Ga. We found no measured thermodynamic level or formation energy of this defect in an amorphous film, so those and their trends with composition are unchecked. r²SCAN and HSE06 make H a shallow donor in crystalline ZnO, In₂O₃ and β-Ga₂O₃, as H or muonium is observed to be, while DD-PBE0 and HISS put its (+1/−1) level 0.3 eV under β-Ga₂O₃'s conduction edge. In dense amorphous InGaZnO₄ each method makes the lowest H⁺ stabler than the lowest H⁻ up to the conduction edge, in all eight cells, and in HSE06 no neutral atom was stable at any of 58 sites, as measured carriers and muons imply. A hydroxyl beside two trapped electrons, which was searched after that check, is stabler than the cell's lowest H⁺ at the edge in one of them in DD-PBE0 and HISS, and in none in r²SCAN or HSE06. With no bar set, H⁻'s filled level there (at the 50 or so sites where it stood out from the valence band) was on average 27% shallower in HSE06 than a measured state that grows with H but may be OH's, and 3 to 6% deeper in HISS and DD-PBE0. Five of hydrogen's harmonic wavenumbers in crystalline ZnO and In₂O₃ were 5.3% from measured ones in r²SCAN (root mean square, with the stretches' anharmonicity taken out), which just misses our bar of 5%. HSE06's gap of amorphous InGaZnO₄ is 21% under measured ones, and DD-PBE0's and HISS's are 8 to 9% over."], "members": [{"member": "cell 1, site 102", "note": "Its trapped form is shallow in r²SCAN.", "r²SCAN": -0.13, "HSE06": -0.06, "DD-PBE0": -0.02, "HISS": 0.41, "HSE06, relaxed": -0.11}, {"member": "cell 1, site 148", "note": "Its trapped form is shallow in r²SCAN.", "r²SCAN": -0.79, "HSE06": -0.81, "DD-PBE0": -0.78, "HISS": -0.56}, {"member": "cell 1, site 87", "note": "Its defect led to a lower form of the cell.", "r²SCAN": -0.67, "HSE06": -0.72, "DD-PBE0": -0.71, "HISS": -0.54, "HSE06, relaxed": -0.71}, {"member": "cell 1, site 98", "note": "Its trapped form is shallow in r²SCAN.", "r²SCAN": -0.07, "HSE06": -0.16, "DD-PBE0": -0.14, "HISS": 0.06, "HSE06, relaxed": -0.18}, {"member": "cell 2, site 136", "note": "Its trapped form is shallow in r²SCAN.", "r²SCAN": 0.32, "HSE06": 0.29, "DD-PBE0": 0.31, "HISS": 0.54, "HSE06, relaxed": 0.26}, {"member": "cell 2, site 144", "note": "Its trapped form is shallow in r²SCAN.", "r²SCAN": -0.27, "HSE06": -0.32, "DD-PBE0": -0.3, "HISS": -0.14, "HSE06, relaxed": -0.33}, {"member": "cell 2, site 74", "note": "Its trapped form is shallow in r²SCAN.", "r²SCAN": -0.49, "HSE06": -0.4, "DD-PBE0": -0.37, "HISS": 0.01}, {"member": "cell 2, site 76", "r²SCAN": -0.41, "HSE06": -0.61, "DD-PBE0": -0.61, "HISS": -0.69, "HSE06, relaxed": -0.62}, {"member": "cell 3, site 103", "note": "Its trapped form is shallow in r²SCAN.", "r²SCAN": -0.7, "HSE06": -0.7, "DD-PBE0": -0.67, "HISS": -0.46, "HSE06, relaxed": -0.74}, {"member": "cell 3, site 142", "note": "Its trapped form is shallow in r²SCAN.", "r²SCAN": 0.12, "HSE06": 0.13, "DD-PBE0": 0.17, "HISS": 0.42, "HSE06, relaxed": 0.09}, {"member": "cell 3, site 144", "note": "Its trapped form is shallow in r²SCAN.", "r²SCAN": -0.47, "HSE06": -0.66, "DD-PBE0": -0.65, "HISS": -0.61, "HSE06, relaxed": -0.66}, {"member": "cell 4, site 122", "note": "Its trapped form is shallow in r²SCAN.", "r²SCAN": -0.73, "HSE06": -0.78, "DD-PBE0": -0.77, "HISS": -0.61, "HSE06, relaxed": -0.84}, {"member": "cell 4, site 145", "note": "Its trapped form is shallow in r²SCAN.", "r²SCAN": -0.51, "HSE06": -0.84, "DD-PBE0": -0.82}, {"member": "cell 4, site 170", "note": "Its trapped form is shallow in r²SCAN.", "r²SCAN": -0.95, "HSE06": -0.92, "DD-PBE0": -0.88, "HISS": -0.66, "HSE06, relaxed": -0.97}, {"member": "cell 4, site 89", "r²SCAN": 0.33, "HSE06": 0.1, "DD-PBE0": 0.1, "HISS": 0.01, "HSE06, relaxed": 0.07}, {"member": "cell 5, site 174", "r²SCAN": -1.13, "HSE06": -1.28, "DD-PBE0": -1.27, "HISS": -1.19, "HSE06, relaxed": -1.27}, {"member": "cell 5, site 76", "note": "Its trapped form is shallow in r²SCAN.", "r²SCAN": -0.19, "HSE06": -0.21, "DD-PBE0": -0.18, "HISS": -0.01, "HSE06, relaxed": -0.24}, {"member": "cell 5, site 78", "note": "Its trapped form is shallow in r²SCAN.", "r²SCAN": -1.33, "HSE06": -1.41, "DD-PBE0": -1.41, "HISS": -1.37, "HSE06, relaxed": -1.42}, {"member": "cell 5, site 89", "note": "Its trapped form is shallow in r²SCAN.", "r²SCAN": 0.05, "HSE06": -0.09, "DD-PBE0": -0.07, "HISS": 0.01, "HSE06, relaxed": -0.1}, {"member": "cell 6, site 129", "r²SCAN": -0.08, "HSE06": -0.13, "DD-PBE0": -0.12, "HISS": 0.05, "HSE06, relaxed": -0.15}, {"member": "cell 6, site 151", "r²SCAN": -0.07, "HSE06": -0.08, "DD-PBE0": -0.06, "HISS": 0.26, "HSE06, relaxed": -0.02}, {"member": "cell 6, site 169", "r²SCAN": 0.69, "HSE06": 0.63, "DD-PBE0": 0.65, "HISS": 0.92, "HSE06, relaxed": 0.62}, {"member": "cell 6, site 172", "r²SCAN": -1.49, "HSE06": -1.64, "DD-PBE0": -1.64, "HISS": -1.67, "HSE06, relaxed": -1.65}, {"member": "cell 7, site 149", "note": "Its trapped form is shallow in r²SCAN.", "r²SCAN": -1.3, "HSE06": -1.09, "DD-PBE0": -1.0, "HISS": -0.52}, {"member": "cell 7, site 156", "r²SCAN": -1.28, "HSE06": -1.4, "DD-PBE0": -1.4, "HISS": -1.46, "HSE06, relaxed": -1.41}, {"member": "cell 7, site 162", "note": "Its trapped form is shallow in r²SCAN.", "r²SCAN": -1.15, "HSE06": -1.12, "DD-PBE0": -1.11, "HISS": -1.02, "HSE06, relaxed": -1.12}, {"member": "cell 7, site 99", "r²SCAN": -0.91, "HSE06": -1.24, "DD-PBE0": -1.23, "HISS": -1.38, "HSE06, relaxed": -1.25}, {"member": "cell 8, site 112", "r²SCAN": -0.23, "HSE06": -0.27, "DD-PBE0": -0.25, "HISS": -0.04, "HSE06, relaxed": -0.27}, {"member": "cell 8, site 134", "note": "Its trapped form is shallow in r²SCAN.", "r²SCAN": -1.47, "HSE06": -1.62, "DD-PBE0": -1.61, "HISS": -1.59, "HSE06, relaxed": -1.64}, {"member": "cell 8, site 176", "note": "Its trapped form is shallow in r²SCAN.", "r²SCAN": -0.34, "HSE06": -0.19, "DD-PBE0": -0.14, "HISS": 0.21, "HSE06, relaxed": -0.25}, {"member": "cell 8, site 91", "note": "Its trapped form is shallow in r²SCAN.", "r²SCAN": -0.91, "HSE06": -0.9, "DD-PBE0": -0.88, "HISS": -0.7, "HSE06, relaxed": -0.92}]}, {"quantity": "the barrier of the lowest hop found at charge +1 (the proton moves to another O), in eV"}, {"quantity": "the barrier of the lowest hop found at charge −1 (H moves among the metals), in eV"}, {"quantity": "the barrier of the lowest hop found at charge −1 (from H on metal to a hydroxyl), in eV"}]}